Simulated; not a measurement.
{"formula": "Ba2MgTe3O12", "space_group": "R-3m", "property": "dielectric response", "method": {"name": "r²SCAN perturbation theory, at 0 K", "program": "dft", "known_error": "In our tests against measurements, in r²SCAN, electronic permittivities of main-group and closed-shell compounds were typically 4% too high (65 crystals)."}, "notes": ["The indices and the reflectance, at normal incidence, hold well below the gap and above the vibrations, and the polarisability is by Clausius and Mossotti's relation. A single permittivity is a mean over directions, and the single index and the reflectance follow from the mean electronic permittivity. The principal indices are listed lowest first, and the birefringence is their spread.", "Tensors have x along a and y in the plane of a and b, and a Born tensor is that of the atom at its site's listed position, with a row for each direction of the field. An element's sites are numbered in the structure's order.", "The listed frequencies are harmonic, at Γ and transverse, with each degenerate set given once, and a negative one is imaginary. Stability away from Γ wasn't calculated.", "The values leave out spin–orbit coupling.", "The remaining notes are on the crystal's structure and ground state.", "The gap in r²SCAN is typically 20 to 30% too narrow, by our tests."], "caution": "Some of these results are doubtful; see the notes after them.", "values": {"static_permittivity": null, "electronic_permittivity": 3.52, "ionic_permittivity": null, "refractive_index": 1.88, "principal_refractive_indices": [1.872, 1.879, 1.879], "birefringence": 0.007, "reflectance_below_the_gap": 0.093, "electronic_polarisability_Å3_per_formula_unit": 28.6, "static_permittivity_tensor": null, "electronic_permittivity_tensor": [[3.53, 0, 0], [0, 3.53, 0], [0, 0, 3.5]], "born_charges_e": [{"site": "Ba", "mean": 2.76, "tensor": [[2.65, 0, 0], [0, 2.65, 0], [0, 0, 2.97]]}, {"site": "Mg", "mean": 2.36, "tensor": [[2.22, 0, 0], [0, 2.22, 0], [0, 0, 2.63]]}, {"site": "Te", "mean": 5.19, "tensor": [[5.09, 0, 0], [0, 6.49, 1.28], [0, -0.11, 3.98]]}, {"site": "O1", "mean": -2.07, "tensor": [[-1.92, -0.91, -0.06], [-0.91, -2.97, 0.04], [-0.15, 0.09, -1.33]]}, {"site": "O2", "mean": -1.83, "tensor": [[-1.89, 0.32, -0.07], [0.32, -1.52, 0.04], [0.1, -0.06, -2.09]]}], "infrared_active_frequencies_cm-1": [-28, 55, 170, 177, 231, 273, 273, 292, 342, 373, 412, 465, 481, 484, 677, 769, 808], "permittivity_that_each_adds": null, "other_optical_frequencies_cm-1": [46, 63, 96, 117, 208, 220, 237, 263, 329, 420, 447, 498, 646, 670, 719, 806, 814], "highest_polar_longitudinal_frequency_cm-1": 835}, "structure": {"cell": {"a": 7.28, "c": 17.138}, "sites": [["Ba", "6c", 0, 0, 0.3505], ["Mg", "3a", 0, 0, 0], ["Te", "9d", 0.5, 0, 0.5], ["O", "18h", 0.1307, 0.8693, 0.1916], ["O", "18h", 0.1389, 0.8611, 0.9392]], "relaxed_in": "r²SCAN", "starting_structure": "a calculated one from the Alexandria database"}, "ground_state": {"method": "r²SCAN", "program": "dft", "energy_above_hull_meV_per_atom": 55, "magnetic_order": "none"}, "notes_on_the_results": {"notes": ["The static permittivity is too unsure to count as a result. A vibration at Γ is imaginary, at 28i cm⁻¹, so in r²SCAN the crystal would distort, unless zero-point motion or heat holds it. The ions' response holds only at a minimum. Moving the atoms along the vibration at 28i cm⁻¹ would lower the space group to Cm or C2, or further, depending on how its components are combined. From the electrons and the real vibrations alone, the static permittivity would be 10.6 in the plane of a and b and 21.6 along c, with a mean of 14.3. That leaves out a polar vibration that came out imaginary or at zero, so a real crystal's value may be far higher for a field along that vibration's dipole.", "The lowest optical vibration's kinetic energy is 65% Ba, 20% Te and 14% O, and the highest one's 100% O.", "The structure's symmetry forbids piezoelectricity."]}, "run_times": {"this_property": ["r²SCAN DFPT Γ-point phonons, permittivity and Born charges with their ground state (18 atoms, 4×4×4 k-mesh, further k-points of its own for the field's response): 64 s on 16 vCPUs (Intel Xeon)."]}}